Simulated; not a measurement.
{"formula": "MgMn6P4", "space_group": "P-6m2", "property": "plasma frequency and Fermi velocity", "method": {"name": "r²SCAN", "program": "The DFT code and BoltzTraP2 26.3.1", "known_error": "In our tests on 28 metals, its plasma frequencies missed the measured ones by 13% in the median and were mostly too high, most of all in the magnets Fe and FeSn, at 1.7 and 2.6 times the measured."}, "notes": ["BoltzTraP2 interpolated the bands from 140 irreducible k-points. The sums over the Fermi surface are at 300 K, without spin–orbit coupling. The plasma frequency is Drude's, unscreened. All electrons are taken to have one mean free path λ, which isn't calculated. Correlations that make electrons heavier are left out.", "These are the figures of the magnetic order that is given, and can change much with that order.", "The remaining notes are on the crystal's structure and ground state.", "A non-collinear magnetic order, of which none was calculated, may be lower.", "r²SCAN can give a metal moments that are too large, or that the real one lacks, and can choose the wrong order."], "caution": "The crystal's structure or ground state is in some doubt; see the notes after the results.", "structure": {"cell": {"a": 6.961, "c": 3.364}, "sites": [["Mg", "1a", 0, 0, 0], ["Mn", "3j", 0.5335, 0.4665, 0], ["Mn", "3k", 0.2015, 0.7985, 0.5], ["P", "1c", "1/3", "2/3", 0], ["P", "3k", 0.8206, 0.1794, 0.5]], "relaxed_in": "r²SCAN", "starting_structure": "a calculated one, made by putting other elements into a structure from the Materials Project or the Crystallography Open Database and relaxing it with the learned potential PET-OMat"}, "values": {"plasma_frequency_eV": 1.81, "rms_fermi_velocity_1e5_m_per_s": 1.92, "resistivity_times_mean_free_path_1e-16_ohm_m2": 31.9, "lowest_plasma_frequency_eV": 1.68, "highest_plasma_frequency_eV": 2.04, "resistivity_times_mean_free_path_along_best_axis_1e-16_ohm_m2": 26.4, "resistivity_times_mean_free_path_along_worst_axis_1e-16_ohm_m2": 35.5}, "ground_state": {"method": "r²SCAN", "program": "dft", "energy_above_hull_meV_per_atom": 25, "magnetic_order": "antiferromagnetic"}, "notes_on_the_results": {"notes": ["The plasma frequency is 1.68 eV in the ab plane and 2.04 along c, with a root mean square of 1.81. On their own k-mesh, these sums have 0.44 states per eV and atom at the Fermi level.", "The resistivity times λ is 35.5 × 10⁻¹⁶ Ω m² in the ab plane and 26.4 along c, with a harmonic mean of 31.9.", "The remaining notes are on the crystal's structure and ground state.", "In its magnetic order, a distortion shifts atoms by up to 0.03 Å, which is averaged out in the structure that is given."]}, "run_times": {"this_property": ["r²SCAN single point with band energies, 3 runs (22 atoms, 360 k-points, spin-polarised): from 54 s (bands at 60 k-points) to 2.9 min (bands at 320 k-points) on 16 vCPUs (AMD EPYC), summing to 5.2 min.", "BoltzTraP2, band interpolation and Boltzmann transport, 2 runs (22 atoms): 3 s (14 bands, 60 irreducible k-points) and 5 s (16 bands, 140 irreducible k-points) on 4 vCPUs (AMD EPYC).", "Together these used 85 vCPU-minutes."]}}